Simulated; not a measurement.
{"formula": "Be2SnSiAs4", "space_group": "I-4", "property": "point defect", "of": {"defect": "O on As's site"}, "method": {"name": "r²SCAN supercell at one k-point, searched from several starting structures in PBEsol, corrected for its size, and set against HSE06's band edges", "program": "VASP 6.6.1, with our DFT code for the band edges and the permittivity, and pydefect 0.10.1 for the correction"}, "notes": ["Charges from +1 to −1 were calculated, in a supercell of 48 atoms whose images lie 10.2 Å apart. There, at one mean-value k-point, away from Γ, VASP relaxed eleven defect structures with PBEsol, and then, with r²SCAN, the best at each charge that the defect held. A relaxation stops, often at its first step in the second functional, once it is predicted to gain under 4 meV more in the first or 8 meV in the second, and that gain is counted. One that runs out of steps may have up to 50 meV left. The size correction (after Kumagai and Oba) uses a static permittivity of 12.0 to 12.1 by axis.", "O₂ is taken as no richer than at 1000 K and 1 bar, and all else is at 0 K.", "Only the nearest neighbours are listed, so longer bonds may be left out.", "The remaining notes are on the crystal's structure and ground state.", "With spin–orbit coupling a gap in r²SCAN is usually too narrow, so it needn't be nearer the real one than the gap without."], "values": {"host_band_gap_eV": 1.31, "stable_charges": [1, 0, -1], "transition_levels": [{"charges": "+1/0", "above_valence_band_eV": 0.28, "below_conduction_band_eV": 1.04}, {"charges": "0/-1", "above_valence_band_eV": 0.62, "below_conduction_band_eV": 0.69}], "formation_energy_with_fermi_level_at_valence_band_top_eV": {"+1": 3.09, "0": 3.37, "-1": 4.0}, "formation_energy_with_fermi_level_in_mid_gap_eV": 3.34, "growth_for_these_energies": {"favours_the_defect": "most", "chemical_potentials_from_elements_at_0_K_eV": {"O": -5.11, "As": -0.01}, "in_equilibrium_with": ["the phases into which the crystal would decompose, in its place", "solid BeSnAs₂ from the Materials Project", "solid SnAs (structure by analogy)", "solid BeO from the Materials Project"]}, "unpaired_electrons": {"+1": 0, "0": 1, "-1": 0}, "capture_of_a_carrier": {"charge_before": 0, "captures": "electron", "zero_phonon_line_eV": 0.69, "relaxation_energy_eV": 0.42, "mean_phonon_energy_meV": 30, "huang_rhys_factor": null, "classical_barrier_to_nonradiative_capture_eV": 0.04, "emission_peak_if_radiative_eV": null, "emission_width_at_300_K_eV": null}}, "structure": {"cell": {"a": 5.475, "c": 10.974}, "sites": [["Be", "2a", 0, 0, 0], ["Be", "2c", 0, 0.5, 0.25], ["Sn", "2b", 0, 0, 0.5], ["Si", "2d", 0, 0.5, 0.75], ["As", "8g", 0.2164, 0.23, 0.1322]], "relaxed_in": "r²SCAN", "starting_structure": "a calculated one from the Open Quantum Materials Database"}, "ground_state": {"method": "r²SCAN", "program": "our DFT code", "energy_above_hull_meV_per_atom": 14, "magnetic_order": "none"}, "notes_on_the_results": {"notes": ["Aligned by the mean electrostatic potential, HSE06's valence-band top lies 0.21 eV below r²SCAN's, and its conduction-band bottom 0.15 eV above r²SCAN's, whose gap is 0.95 eV with the supercell's settings. These values leave out spin–orbit coupling, which narrows the ground state's gap by 0.10 eV. Unless it is said below, a deep level stays put while those edges move, so its depth changes by that edge's shift.", "At a charge of +1, it has 1 Be at 1.68 Å, 1 Si at 1.72 Å and 1 Sn at 2.43 Å, where As had 2 Be at 2.26 to 2.29 Å, 1 Si at 2.38 Å and 1 Sn at 2.59 Å (of which 1 Be is now 3.51 Å away), and lies 0.7 Å off the site. At a charge of 0, with one unpaired electron and 43% of the atoms' spin on one Sn, it has 1 Be at 1.59 Å, 1 Si at 1.66 Å and 1 Sn at 2.77 Å, where As had 2 Be at 2.26 to 2.29 Å, 1 Si at 2.38 Å and 1 Sn at 2.59 Å (of which 1 Be is now 3.50 Å away), and lies 0.9 Å off the site. At a charge of −1, it has 1 Be at 1.54 Å and 1 Si at 1.63 Å, where As had 2 Be at 2.26 to 2.29 Å, 1 Si at 2.38 Å and 1 Sn at 2.59 Å (of which 1 Be is now 3.31 Å away and 1 Sn is now 2.95 Å away), and lies 1.1 Å off the site.", "These energies put the crystal 14 meV per atom above its competing phases of other formulas, which is within the functional's error, so it is taken as level with them, which narrows the chemical potentials' range or fixes them.", "At a charge of 0 the defect can capture an electron from the conduction-band bottom, which frees 0.69 eV. The atoms then move, by 11.0 amu^½ Å in mass-weighted distance, and give 0.42 eV to phonons, so the emission peaks at 0.27 eV. By the forces that set off that motion, the phonons' mean energy is 30 meV, and so the Huang–Rhys factor is 14. That makes the band 0.27 eV wide at half its height in the cold, and 0.37 eV at 300 K. The two states' parabolas cross 0.04 eV up, which is the classical barrier to capture without light. Any error in HSE06's gap passes into these energies. Stiff modes rule the phonons' mean energy, and far softer ones the atoms' motion, so that Huang–Rhys factor can't be trusted. By these energies so much of what the capture frees goes to phonons that it would hardly give light, so its peak and width are only for information. In our tests in GaN, this method's emission peaks were 0.15 to 0.9 eV too low.", "The remaining notes are on the crystal's structure and ground state.", "At its size, the gap in r²SCAN is typically 20 to 40% too narrow, by our tests, and can be under half the real one."], "on_the_method": {"known_error": "Twenty donors' levels were 0.15 eV from measured ones on average, but the seven deeper than 0.1 eV were 0.4 off and the worst 1.4; formation energies were 0.5 eV off for Schottky and Frenkel pairs, nearly all in halides, and a like calculation of neutral oxygen vacancies was 0.8 eV off."}}, "run_times": {"this_property": ["Our DFT code, r²SCAN single point (8 atoms, 75 k-points): 7 s on 4 vCPUs (AMD EPYC).", "Our DFT code, HSE06 single point with band energies (8 atoms, 5×5×5 k-mesh, bands at 4 k-points): 92 s on 16 vCPUs (AMD EPYC).", "Our DFT code, r²SCAN single point with band energies (8 atoms, 128 k-points, bands at 4 k-points): 9 s on 4 vCPUs (AMD EPYC).", "Our DFT code, r²SCAN DFPT Γ-point phonons, permittivity and Born charges with their ground state (8 atoms, 128 k-points, 432-point k-mesh for the density and further k-points of its own for the field's response): 82 s on 16 vCPUs (AMD EPYC).", "pydefect, finite-size charge corrections, 12 runs: 2 s each on 4 vCPUs, summing to 24 s.", "Its runs, timed or not, include those on the perfect crystal, and any on an element, but not those behind its hull of competing phases."]}}